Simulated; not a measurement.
{"step": "MoO2Br2* → MoOBr2* + O*", "covered_by": "CH3*, 8 in the cell, or 7.1 a nm²", "face": "Mo(110)", "about": "Part of a network of reactions for the thermal atomic layer deposition of Mo on itself. The slab was cut from the crystal at rev-vdW-DF2's lattice (a = 3.149 Å), and is 6.7 Å thick, with its lowest 50% of atoms held. In rev-vdW-DF2's tests of this slab with Cl, CO and an adatom, a finer k-mesh than the energies' moved an energy of adsorption by up to 0.03 eV (1.5%), a wider cell (where the site was the same) by 0.02 eV (0.8%), and more held layers by 0.02 eV (0.9%), where the percentages are of those energies' mean size. ", "method": "Plane-wave PAW DFT in our DFT code. rev-vdW-DF2 made the structures and vibrations, from starts that learned potentials proposed, and r²SCAN+rVV10, optB88-vdW and RPBE are single points on those structures. optB88-vdW is close kin to rev-vdW-DF2, so their agreement shows little. RPBE has no dispersion, so it binds large fragments too weakly, to the slab and to each other. A star marks what is adsorbed. Energies are electronic, with no zero-point energy unless they say so. PET-MAD ran with D3 dispersion. The slab is Mo64, with its lowest 32 atoms held, in a cell of 1.12 nm² by 25 Å, with a dipole correction. Its k-mesh is 2×2 shifted for structures and 3×3 for energies, which are extrapolated from a Gaussian smearing of 0.2 eV. Each energy had a search for lower electronic states. rev-vdW-DF2's also tested for a magnet, and the other methods have spin only where it found one. In a bond or a structure the slab's atoms are marked (s) and the layer's (l), and z is from the slab's highest atom under the layer alone. Atoms count as bonded within 1.22 times the sum of their covalent radii plus 0.1 Å, and hollows of different stacking aren't told apart. Wavenumbers are with the slab held still, so by the reduced mass the stretch of a bond to one of its atoms is too low, by up to about half where that atom is much the lighter. The layer is held still too, so the stretch of a heavy atom's bond to one of its light atoms can be several times too low. The layer's copies are spectators, and whatever the equation names is added to them. Every structure has that same count, which stay whole on the slab but are arranged anew, and its energy is taken against the layer alone, as its own search arranged it, which needn't be the lowest way. What is added can squeeze the spectators into the rest of a small cell, which can cost more than on a wide face at this coverage. Only a metal atom that is added, bare or in a complex, may bond to spectators, and not if one of its ligands is their like. Any other bond to one counts as another species, and so as another step. Whether such a layer would form, or last at a process's temperature, isn't tested here. Each reactant and product is at its lowest found, in a cell of its own with the whole layer. But MoO2Br2* was sought by landing the free molecule, so a lower form may lie behind a barrier. A path may pass through such a form, and the values still count from the given one.", "the_layer_alone_in_rev-vdW-DF2": {"copies_by_their_bonds": {"C to 2 Mo; H to 1 Mo": 3, "C to 3 Mo": 3, "C to 2 Mo": 2}}, "search": "The learned potential PET-MAD began 18 scans and 40 guesses with the bonds half made, tried tops in 112 further arrangements of the spectators, and refined the lowest. DFT tried 2 of its lowest paths, and a lower one may exist. Moves between sites, of the spectators too, are taken to be faster than the step.", "known_errors": ["Against 15 barriers of small molecules on Ru, Rh, Ir and NiAl, derived from measurements (three are those of functionals that match molecular beams, one of them RPBE), the mean absolute error was 0.41 eV (46% of the mean size) in rev-vdW-DF2, 0.50 (55%) in r²SCAN+rVV10, 0.35 (39%) in optB88-vdW and 0.16 (18%) in RPBE. On average rev-vdW-DF2 put the 7 from the gas 0.56 eV (77%) too low, the 5 splittings on the surface 0.29 eV (31%) too low and the 3 recombinations 0.28 eV (22%) too high. In rev-vdW-DF2, 29 differences between them of over 0.2 eV (0.87 on average) were 58% off, and 86% had the right sign. So rev-vdW-DF2 missed our pass mark (0.2 eV and 25%, with differences under 50% off and 85% right in sign). RPBE met it. Trends between faces are barely tested. No measured case had a halogen, a precursor or a large ligand, or was on Mo or a silicide.", "In all 26 whole reactions that were checked against tabulated enthalpies (of metal halides, carbonyls and RuO₄), all four methods put the way from the gaseous precursor to the film too far uphill, by a mean 1.6 to 1.9 eV a molecule (47% to 57% of the mean size). Their spread doesn't show this error, and how it's shared among the steps is unknown.", "That check is of clean faces. Among spectators only two values were checked, water's binding among O on Ru and CO's barrier to burning among O on Rh (with 0.44 of a layer, against the measured 0.5), and the mean absolute error was 0.18 eV (20% of the mean size) in rev-vdW-DF2, 0.33 (37%) in r²SCAN+rVV10, 0.18 (21%) in optB88-vdW and 0.27 (30%) in RPBE. These are too few for a pass.", "A lower arrangement may exist. A fragment that is no step's reactant has seldom had such a start.", "Of 161 random states and tops on covered faces, a search twice as long from another seed found one lower by over 0.1 eV for 29 (18%), by 1.12 eV at most, and only a higher one for 25. It found one for 1 of the 2 that had none.", "In 14 random cases with no spin in the narrower cells, VASP's r²SCAN+rVV10 gave the saddles' heights over their two ends within 0.008 eV of this program's on average (1.0% of their mean size), and 0.04 eV at worst."], "outcome": "The top is a saddle that was converged on DFT's forces, with a negative curvature along its mode. DFT relaxations from its two sides gave the structures before and after it. Those could stop at 0.05 eV/Å, so either may be a shelf and no true minimum.", "top_above_the_reactants_eV": {"covered": {"rev-vdW-DF2": 0.92, "r²SCAN+rVV10": 0.92, "optB88-vdW": 0.94, "RPBE": 0.87, "range": "0.07 eV, 8% of their mean size (0.02 eV without RPBE)"}, "clean": {"rev-vdW-DF2": 0.36, "r²SCAN+rVV10": 0.34, "optB88-vdW": 0.34, "RPBE": 0.33}}, "top_above_the_free_molecule_eV": {"covered": {"rev-vdW-DF2": -2.16, "r²SCAN+rVV10": -2.82, "optB88-vdW": -2.11, "RPBE": 0.4, "range": "3.22 eV, 172% of their mean size (0.71 eV without RPBE)", "signs": "differ, but only by RPBE's"}, "clean": {"rev-vdW-DF2": -5.08, "r²SCAN+rVV10": -5.71, "optB88-vdW": -5.03, "RPBE": -2.97}}, "rise_of_the_top_from_the_clean_face_eV": {"rev-vdW-DF2": 2.92, "r²SCAN+rVV10": 2.89, "optB88-vdW": 2.92, "RPBE": 3.37, "range": "0.48 eV, 16% of their mean size (0.03 eV without RPBE)", "signs": "agree"}, "entrance": "PET-MAD pressed the molecule through the layer onto the slab and lifted it off in several ways, and DFT relaxed only the highest point of the lowest one or two, with the height of its centre held and springs that keep its bonds from stretching far, which can raise it. A point whose layer then moved by over 0.8 Å is passed over, so the easiest way in may be lower. It lay 4.9 Å from the slab, and at -0.51 eV against the free molecule in rev-vdW-DF2. So no clear barrier over the gas was seen, but the potential may hide one further in.", "rates": {"about": "By transition-state theory, at kT/h over the highest in free energy of the top and the two sides, with no tunnelling, diffusion or count of equivalent paths. Where two fragments meet, a constant is per site, and is to be multiplied by both coverages. The adsorbate's atoms vibrate harmonically on a rigid slab, with imaginary modes and those under 50 cm⁻¹ raised to that, which understates the entropy of what is loosely bound. They leave out the layer's own vibrations and the entropy of its arrangements. The products apart have no energy here, so no rise to them is counted.", "°C": [200, 300, 400], "forward": {"rev-vdW-DF2_zero_point_change_to_the_top_eV": -0.02, "rev-vdW-DF2_prefactor_over_the_top_at_300_°C_per_s": "6.5e+12", "log10_rate_constant_per_s": {"rev-vdW-DF2": [3.2, 4.9, 6.1], "r²SCAN+rVV10": [3.2, 4.9, 6.1], "optB88-vdW": [3.0, 4.7, 5.9], "RPBE": [3.7, 5.3, 6.4], "range": [0.7, 0.6, 0.5], "range_without_RPBE": [0.2, 0.2, 0.2]}}, "from_the_gas": {"about": "Of an ideal gas that is trapped at every collision, and then either leaves or takes this step, on 15 sites a nm². It assumes a free way to where the path begins, which may be a ready hole in the layer, so the real chance may be orders of magnitude lower.", "collisions_per_site_and_s_at_10_Pa": [4800.0, 4300.0, 4000.0], "log10_chance_per_collision_if_the_way_in_is_free": {"rev-vdW-DF2": [0.0, 0.0, 0.0], "r²SCAN+rVV10": [0.0, 0.0, 0.0], "optB88-vdW": [0.0, 0.0, 0.0], "RPBE": [-10.8, -9.9, -9.2], "range": [10.8, 9.9, 9.2], "range_without_RPBE": [0.0, 0.0, 0.0]}}}, "in_rev-vdW-DF2": {"apart": {"MoO2Br2*": "Mo to 3 Mo; Br to 1 Mo; O to 3 Mo (×2); Mo to a spectator's C"}, "along_the_path": {"before": {"eV_against_the_top_on_the_structures_mesh": -0.9, "parting_Mo1–O5_Å": 2.48, "bonded": "Mo to 3 Mo; Br to 1 Mo; O to 3 Mo (×2); Mo to a spectator's C"}, "top": {"eV_against_the_top_on_the_structures_mesh": 0.0, "parting_Mo1–O5_Å": 3.25, "bonded": "Mo to 3 Mo; Br to 1 Mo; O to 3 Mo; O to 2 Mo; Mo to a spectator's C"}, "after": {"eV_against_the_top_on_the_structures_mesh": -0.89, "parting_Mo1–O5_Å": 5.04, "bonded": "Mo to 3 Mo; Br to 1 Mo; O to 3 Mo (×2); Mo to a spectator's C"}}, "at_the_top": {"bonds_to_the_slab_Å": {"Mo1–Mo(s)": [2.42, 2.77, 2.83], "Br3–Mo(s)": [2.72], "O4–Mo(s)": [2.08, 2.09, 2.14], "O5–Mo(s)": [1.91, 2.0]}, "own_bonds_Å": {"Mo1–Br2": 2.51, "Mo1–Br3": 2.52, "Mo1–O4": 2.34}, "bader_charge_e": -2.15, "bader_charges_e": {"Mo1": 0.99, "Br2": -0.53, "Br3": -0.49, "O4": -1.11, "O5": -1.01}, "work_function_eV": {"the_layer_alone": 3.7, "with_it": 4.54}, "wavenumbers_cm-1": "69i 43 64 72 99 114 137 227 240 260 378 420 440 452 574", "to_the_nearest_spectators_Å": ["Mo1–C(l) 2.10", "O4–H(l) 2.02", "O4–H(l) 2.35"], "structure_Å": "Mo1 0.00 0.00 1.94; Br2 -1.02 0.94 4.04; Br3 2.34 0.64 2.65; O4 -2.17 -0.40 1.15; O5 -0.46 3.15 1.31; Mo(s) 0.15 -1.99 -0.06; Mo(s) -0.91 0.54 -0.23; Mo(s) 1.83 0.67 -0.02; Mo(s) -2.62 -1.97 -0.14; Mo(s) -3.64 0.69 0.05; Mo(s) -1.78 3.07 -0.05; Mo(s) 0.98 3.19 -0.08; C(l) 0.09 -2.04 2.42; H(l) -2.95 1.20 2.11; H(l) -2.80 -2.49 2.03"}}, "doubts": ["Some of these results are doubtful; see the notes after them."], "notes_on_the_results": {"doubts": ["On PET-MAD 97 of 112 starts of MoO2Br2* on the clean face broke up, so it may split as it lands. Its state is only the lowest that stayed whole."]}, "run_times": ["a search for a fragment's layers with the learned potential PET-MAD (128 atoms): 2,259 s on 16 vCPUs (AMD EPYC).", "anneals by molecular dynamics, and relaxations with a learned potential, and not DFT (96 atoms): 105 s on one shared H100.", "relaxations with a learned potential, and not DFT (96 atoms): 1 s on one shared H100.", "rev-vdW-DF2 relaxation of a slab in our DFT code, 5 runs (96 atoms): 73 to 451 s each on 16 vCPUs (AMD EPYC, Intel Xeon).", "rev-vdW-DF2 single point on a slab in our DFT code, with a search for lower electronic states, 3 runs (96 to 101 atoms): 22 to 338 s each on 16 vCPUs (AMD EPYC).", "a search for a fragment's poses with the learned potential PET-MAD (69 atoms): 492 s on 16 vCPUs (AMD EPYC).", "a search for a step's saddles with the learned potential PET-MAD, 2 runs (69 to 101 atoms): 865 to 4,141 s each on 16 vCPUs (AMD EPYC, Intel Xeon).", "a search for a fragment's poses among spectators with the learned potential PET-MAD (101 atoms): 1,391 s on 16 vCPUs (Intel Xeon).", "rev-vdW-DF2 search for a saddle and its ends in our DFT code, with the learned potential PET-MAD choosing the steps (101 atoms): 1,356 s on 16 vCPUs (Intel Xeon).", "r²SCAN+rVV10 single point on a slab in our DFT code, with a search for lower electronic states, 2 runs (96 to 101 atoms): 133 to 510 s each on 16 vCPUs (AMD EPYC, Intel Xeon).", "optB88-vdW single point on a slab in our DFT code, with a search for lower electronic states, 2 runs (96 to 101 atoms): 44 to 75 s each on 16 vCPUs (AMD EPYC).", "RPBE single point on a slab in our DFT code, with a search for lower electronic states, 2 runs (96 to 101 atoms): 36 to 126 s each on 16 vCPUs (AMD EPYC, Intel Xeon).", "rev-vdW-DF2 force constants of an adsorbate by finite differences in our DFT code (101 atoms): 736 s on 16 vCPUs (Intel Xeon)."]}